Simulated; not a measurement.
{"formula": "RbScCl4", "space_group": "Pbcn", "property": "relaxed structure and formation energy", "method": {"name": "r²SCAN+rVV10", "program": "dft"}, "notes": ["A learned potential took the relaxation's first steps, and DFT finished it. No distortion of lower symmetry was looked for, except any that an order of spins or orbitals brings, so the crystal may be unstable against one.", "The hull is built from a list of measured and predicted phases of these elements, in the same method. Most of those were relaxed by a learned potential and then loosely by DFT, which in a few left the potential's cell as it was.", "In our tests the cohesive energies of 22 transition metals missed by 0.4 eV per atom on average, and a compound carries its elements' errors in proportion.", "A label such as Cl1 counts that element's sites, in the structure's order.", "The formation energy is relative to bcc Rb, hcp Sc (ferromagnetic in r²SCAN+rVV10, unlike the real metal; the moments lower that metal by about 40 meV per Sc atom) and Cl₂ molecules.", "Our list of phases has no other structure of this formula, so none was compared.", "The gap of a halide in r²SCAN+rVV10 is typically 25 to 35% too narrow, by our tests."], "structure": {"cell": {"a": 7.251, "b": 16.755, "c": 6.404}, "sites": [["Rb", "4c", 0, 0.1703, 0.25], ["Sc", "4c", 0, 0.4338, 0.25], ["Cl", "8d", 0.189, 0.4546, 0.5752], ["Cl", "8d", 0.2171, 0.3351, 0.1349]], "relaxed_in": "r²SCAN+rVV10", "before_relaxation": {"source": "a guess, made by putting other elements into another crystal's structure, and relaxing or resizing it with learned potentials", "space_group": "Pbcn", "cell": {"a": 7.172, "b": 17.184, "c": 6.509}, "sites": [["Rb", "4c", 0, 0.1747, 0.25], ["Sc", "4c", 0, 0.4363, 0.25], ["Cl", "8d", 0.1903, 0.455, 0.5737], ["Cl", "8d", 0.2183, 0.3392, 0.1376]]}}, "values": {"formation_energy_eV_per_atom": -2.459, "energy_above_hull_meV_per_atom": 39, "cohesive_energy_eV_per_atom": 4.17, "band_gap_eV": 4.46, "gap_is_direct": true, "least_direct_gap_eV": 4.46, "density_g_per_cm3": 2.32, "volume_Å3_per_atom": 32.42, "magnetic_order": "none", "dimensions_of_bonding": 3, "is_polar": false, "nearest_neighbours_Å": {"Sc–Cl": 2.4, "Rb–Cl": 3.21}, "neighbours": {"Rb": "6 Cl (2 at 3.21, 2 at 3.26 and 2 at 3.27 Å) [RbCl₆ octahedron, angles 64 to 101°]", "Sc": "6 Cl (2 at 2.40, 2 at 2.52 and 2 at 2.57 Å) [ScCl₆ octahedron, angles 80 to 101°]", "Cl1": "2 Sc at 2.52 and 2.57 Å (100° apart) and 1 Rb at 3.27 Å", "Cl2": "1 Sc at 2.40 Å and 2 Rb at 3.21 and 3.26 Å"}, "shortest_distances_of_other_pairs_Å": {"Sc–Sc": 3.9}, "lowest_mixture_of_other_formulas": [{"formula": "Rb3Sc2Cl9", "space_group": "R-3c", "share_of_atoms": 0.778, "formation_energy_eV_per_atom": -2.495, "structure_is_by_analogy": true}, {"formula": "ScCl3", "space_group": "R-3", "share_of_atoms": 0.222, "formation_energy_eV_per_atom": -2.51, "structure_is_from": "the Materials Project"}], "energy_above_that_mixture_meV_per_atom": 39}, "notes_on_the_results": {"notes": ["Through its 6 Cl, Sc shares edges with 2 Sc. That count leaves out Rb.", "The relaxed crystal is itself among the listed phases, one built by analogy with a form of NaScCl₄.", "No moments survive from a start with parallel spins.", "The band gap is direct, at Γ. The valence bands are as high at the zone-boundary point k = (0, 0.5, 0), to within 0.01 eV. Here k is in the reciprocal axes of the conventional cell."], "on_the_method": {"known_error": "On compounds with a large volume per atom in our tests, it missed measured formation enthalpies by 0.06 eV per atom and volumes by 1.7% on average. Its competing phases and elements may have used any of our builds. Put on one zero, their energies agreed within 0.13 meV per atom in nine of ten, but about one magnetic run in fifty ended in another state."}}, "run_times": {"relaxation_and_ground_state": ["The learned potential PET-MAD, first guess at the structure, which DFT may not use (24 atoms): 10 s on 4 vCPUs (Intel Xeon).", "r²SCAN+rVV10 single point, 2 runs (24 atoms): 8 s (60 k-points) and 10 s (12 k-points, spin-polarised) on 16 vCPUs.", "r²SCAN+rVV10 relaxation (24 atoms, 12 k-points, 7 steps): 20 s on 16 vCPUs (AMD EPYC).", "r²SCAN+rVV10 single point with band energies, 2 runs (24 atoms, 12 k-points): 12 s (bands at 8 k-points) and 21 s (bands at 36 k-points) on 16 vCPUs (Intel Xeon).", "Together these used 20 vCPU-minutes."]}}